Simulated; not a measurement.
{"material": "amorphous Si₆₀Ca₄₀ oxide", "nominal_atomic_percent": {"Ca": 15.38, "O": 61.54, "Si": 23.08}, "how_its_cells_were_made": "The learned potential PET-MAD-S 1.6 cooled 6 melts of about 100 atoms (starting temperature 3500 to 4300 K) at 76 to 94 K/ps, with its pressure corrected to DFT's, to 45% of their starting temperature, and then to 300 K in a few ps. VASP, in r²SCAN+rVV10 without spin, then relaxed each glass's atoms and volume at 0 K. Springs kept the hot anions from pairing. So fast a quench leaves more disorder than a real glass has, and the composition may really crystallise or unmix.", "cell": "Number 1 of 6. One cell's values scatter about the glass's.", "atoms_in_the_cell": {"Ca": 15, "O": 61, "Si": 23}, "structure": {"method": "A learned potential's quench, last relaxed in r²SCAN+rVV10 by our DFT code.", "cubic_cell_side_angstrom": 10.95, "positions_angstrom": {"Ca": [[8.9, 4.79, 5.34], [2.92, 6.82, 1.98], [7.18, 10.4, 0.17], [9.9, 1.25, 6.5], [3.21, 10.62, 7.01], [4.25, 4.88, 4.88], [3.23, 10.15, 0.73], [5.91, 1.98, 2.53], [0.73, 4.56, 0.01], [5.44, 8.19, 5.52], [1.37, 7.02, 5.86], [9.32, 6.8, 2.45], [7.04, 2.84, 8.48], [3.17, 5.03, 8.57], [1.33, 0.76, 9.32]], "O": [[9.72, 8.48, 4.25], [3.21, 8.21, 10.17], [5.89, 1.43, 6.89], [2.05, 5.7, 3.92], [2.0, 1.62, 7.23], [5.53, 4.32, 8.12], [0.65, 6.12, 1.73], [9.81, 3.08, 0.28], [9.29, 4.33, 8.36], [6.67, 0.8, 4.55], [2.07, 2.52, 4.78], [10.08, 1.51, 8.94], [0.38, 0.54, 4.63], [9.23, 8.81, 8.98], [7.38, 10.88, 2.29], [0.94, 4.56, 8.79], [5.33, 9.82, 7.16], [3.07, 4.88, 10.92], [0.15, 3.33, 6.56], [10.25, 10.03, 6.79], [7.34, 6.52, 1.64], [1.08, 10.22, 0.2], [1.99, 1.14, 2.52], [3.51, 0.46, 9.62], [1.18, 3.68, 2.32], [7.66, 3.25, 2.0], [5.01, 6.66, 9.05], [10.32, 5.08, 3.73], [5.5, 4.62, 1.11], [7.86, 10.69, 7.69], [9.63, 0.28, 0.33], [7.95, 6.61, 4.56], [2.4, 7.05, 7.88], [10.64, 10.12, 2.51], [7.87, 1.94, 10.55], [2.94, 10.91, 4.59], [7.18, 9.14, 4.33], [7.96, 2.69, 6.1], [0.68, 7.68, 9.76], [4.88, 7.1, 0.75], [4.78, 2.82, 10.28], [5.45, 6.26, 6.44], [4.94, 6.21, 3.13], [1.82, 9.63, 8.33], [6.06, 0.71, 9.21], [1.56, 2.3, 0.14], [5.79, 9.02, 10.17], [5.15, 0.62, 0.73], [8.21, 8.33, 6.57], [2.7, 4.25, 6.53], [9.47, 6.4, 10.12], [9.85, 8.64, 0.54], [3.65, 2.94, 1.71], [3.3, 8.45, 5.33], [3.0, 8.99, 2.66], [10.55, 5.87, 6.71], [7.72, 4.49, 10.38], [9.09, 10.88, 4.47], [5.63, 3.1, 4.69], [7.46, 6.16, 8.32], [1.01, 9.1, 4.5]], "Si": [[2.04, 8.18, 8.95], [5.82, 6.13, 1.77], [10.81, 4.6, 7.64], [8.97, 9.44, 7.49], [10.65, 10.07, 0.93], [4.22, 3.89, 0.47], [4.83, 7.78, 10.22], [2.6, 9.3, 4.17], [6.25, 0.02, 7.71], [6.55, 2.12, 5.53], [4.79, 1.16, 10.21], [8.16, 3.34, 0.54], [0.81, 5.13, 3.04], [1.82, 1.07, 4.14], [1.81, 2.94, 6.36], [2.05, 2.5, 1.63], [8.49, 5.42, 9.29], [9.52, 1.65, 10.4], [8.32, 8.09, 4.96], [7.63, 10.65, 3.82], [10.55, 10.0, 4.15], [10.08, 7.92, 10.02], [5.89, 5.85, 7.91]]}}, "density": {"method": "The volume that VASP's r²SCAN+rVV10 gave after the learned potential's quench.", "known_error": "It was 4% from the measured density (root mean square) in 45 oxide glasses and dense films.", "g_per_cm3": 2.81}, "thermal_conductivity": {"method": "Calculated by the harmonic theory of Allen and Feldman, in r²SCAN+rVV10 without spin, by our plane-wave PAW DFT code. That relaxed the cell's atoms again at its volume, to 0.003 eV/Å, and found its force constants by perturbation theory, at 500 eV and Γ. They were interpolated to 4×4×4 wavevectors, with the long-ranged forces of the Born charges. A mode's diffusivity sums its couplings to the others by the heat flux, and we gave that sum's delta function a Gaussian's standard deviation of 1.3 meV, which is four spacings of the lower half of the modes. The modes have Bose–Einstein statistics, and the structure is frozen at every temperature. Anharmonicity, the long free paths of sound waves, any electrons' heat and a film's interfaces are left out.", "known_error": "It usually reads low, and it failed its check on films. For about 55 bulk oxide glasses at room temperature, it gave a median 0.8 of the measured value, and 0.65 to 1.1 for eight in ten. About a quarter of those were measured as diffusivities, which we multiplied by our own heat capacities. For 19 oxide and nitride films the median was 0.8 too, but that range was 0.5 to 1.6, and it predicted the changes between one laboratory's films no better than assuming none. In–Zn and In–Ga–Zn oxides read 0.45 to 0.75, and no oxide of Hf or Zr could be checked. Other temperatures are nearly unchecked, and the cold values can be much lower still, as Si₃N₄'s was at 100 K.", "cautions": ["Some of these results are doubtful; see the notes after them."], "at_300_k_w_per_m_k": 0.847, "along_x_y_and_z_at_300_k_w_per_m_k": [0.869, 0.859, 0.812], "by_temperature_w_per_m_k": {"100 K": 0.463, "150 K": 0.623, "200 K": 0.726, "250 K": 0.796, "300 K": 0.847, "400 K": 0.914, "500 K": 0.956, "600 K": 0.983}, "notes_on_the_results": {"cautions": ["In this cell, some interpolated modes away from Γ are imaginary, and are left out."]}}, "dielectric_response": {"method": "Perturbation theory in r²SCAN+rVV10 by our DFT code, on a shifted 2×2×2 mesh, with the ions' part from the harmonic modes at Γ. One soft mode can dominate that part in a cell.", "known_error": "These weren't themselves checked against measurements. In 356 oxide cells both constants were a median 2% above those of a method in VASP, whose static constant erred by about 25% against measured oxides. That one was 1.6 to 1.8 times too high for five of nine films with much La or Zr, and only 0.4 to 0.6 of the four highest measured constants, those of Nb₂O₅, SrTa₂O₆, LaLuO₃ and a bismuth borate.", "electronic_dielectric_constant": 2.65, "static_dielectric_constant": 9.64, "mean_born_charges_e": {"Ca": 2.37, "O": -1.76, "Si": 3.13}}, "run_times": ["r²SCAN+rVV10 relaxation, perturbation theory with a field and Allen–Feldman sums in our DFT code (99 atoms): 444 s on 16 vCPUs (AMD EPYC)."]}